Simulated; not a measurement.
{"formula": "La5SiTe4", "space_group": "I4/m", "property": "electric field gradients and quadrupole couplings", "method": {"name": "r²SCAN+rVV10", "program": "dft", "known_error": "In our tests on 74 crystals, 83 quadrupole couplings of various elements lay typically 10% from the measured ones, and within 25% four times in five, though small ones can be far off."}, "notes": ["The gradients are for atoms at rest. Vzz is the tensor's principal value of largest size. A coupling is the size of eQVzz/h, for the isotope's tabulated quadrupole moment Q (Stone, IAEA, INDC(NDS)-0833, 2021). A site's number counts its element's sites in the structure's order.", "Spin–orbit coupling is left out, which can move the gradients at and beside Te. In our tests it moved some heavy elements' by next to nothing, and Bi's in Bi₂Se₃ by over half."], "caution": "Some of these results are doubtful; see the notes after them.", "values": {"sites": {"La1": {"Vzz_1e21_V_per_m2": -7.9, "asymmetry": 0.0, "Vzz_axis": "along c (towards a neighbouring Si)", "isotope": "139La", "quadrupole_coupling_size_MHz": 39.4, "highest_NQR_line_MHz": 8.44}, "La2": {"Vzz_1e21_V_per_m2": -4.46, "asymmetry": 0.36, "Vzz_axis": "at right angles to c (along its bonds to Si and Te)", "isotope": "139La", "quadrupole_coupling_size_MHz": 22.2, "highest_NQR_line_MHz": 4.69}, "Si": {"Vzz_1e21_V_per_m2": 1.77, "asymmetry": 0.0}, "Te": {"Vzz_1e21_V_per_m2": 3.46, "asymmetry": 0.09}}}, "structure": {"cell": {"a": 10.171, "c": 6.416}, "sites": [["La", "2a", 0, 0, 0], ["La", "8h", 0.2199, 0.4039, 0], ["Si", "2b", 0, 0, 0.5], ["Te", "8h", 0.0937, 0.6961, 0]], "relaxed_in": "r²SCAN+rVV10", "starting_structure": "a calculated one from the Alexandria database"}, "ground_state": {"method": "r²SCAN+rVV10", "program": "dft", "energy_above_hull_meV_per_atom": 9, "magnetic_order": "none"}, "notes_on_the_results": {"notes": ["At Si and Te, a coarser mesh of k-points may change the gradient by up to a quarter, or by 0.04 × 10²¹ V/m² where it is small."]}, "run_times": {"this_property": ["r²SCAN+rVV10 single point with electric field gradients, 2 runs (10 atoms): 20 s (640 k-points) and 23 s (1,215 k-points) on 16 vCPUs (AMD EPYC)."]}}